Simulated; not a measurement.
{"material": "amorphous SiO₂/largely crystalline HfO₂ with an oxide layer of 50% Ge and 50% Sr, at 3.6×10¹⁴ cations/cm²", "family": "thinner and thicker dipole layers between amorphous silica and largely crystalline hafnia", "design": {"dopant": "Sr", "codopant": "Ge", "share": 50, "cations": 4}, "added_cations_1e14_per_cm2": {"Ge": 1.81, "Sr": 1.81}, "method": "Learned potentials made this structure. NEP89 quenched the two films, and PET-MAD relaxed them, and then, with every mass set to 25 u, melted the middle of the stack at 5000 K, held it at 3200 K for 4.5 ps, cooled it to 1400 K in 9 ps and then to 100 K, and relaxed it. r²SCAN at 500 eV (PAW, Γ point, dipole correction) then relaxed it for up to 12 steps, towards 0.12 eV/Å. Atoms tagged 0 stayed where the potentials put them, and those tagged 2 moved as one body. The undoped stacks' and crystalline oxides' values were calculated beforehand in the DFT code, with the same PAW files. A threshold shift is the vacuum step of a blank, which is the same stack with a layer of HfO₂, less this stack's. The blank's layer has as many cations as this one. What HSE06 adds to the blank is taken from a blank with eight. No cell was tested for whether bonds still join the silica to the hafnia.", "check_against_measurements": "At this dose the method failed its check. With La, Al and Y, mean shifts from the blank were 0.165 V off, where predicting no shift gives 0.166, though the three came out in the measured order. From the stack with no layer, which wasn't the check's zero, they were 0.05 V off. The measured values were interpolated or scaled from other doses, and the other elements and quantities are unchecked at this one. No measured shift was compared for Ge. Measured with Sr alone, in other stacks: the most negative of five caps of unknown dose (Kirsch et al., Applied Physics Letters, 2008), whose shifts were 0.25 to 0.6 V in size (Sivasubramani et al., VLSI Symposium 2007).", "limits": "There is no silicon channel, gate metal or fixed charge, and the layer was put at the interface by hand. The potentials have no explicit long-range electrostatics. PET-MAD's energies favour large dipoles more than r²SCAN's do, so it probably exaggerates differences between layers. The slab's free faces can set its gap. The melt's height is fixed by an assumed volume for each oxide, which the added thickness mostly repeats.", "note": "This is one small glass. Its step scatters from glass to glass by 0.6 to 1.2 V, depending on the layer, so only the mean of many is a prediction. A state's shares are as the DFT code divides it among the atoms, and another division would give other shares.", "zero_of_the_shifts": "The blank only adds HfO₂ to HfO₂, which should shift nothing, yet its vacuum step lies 0.21 ± 0.05 V from that of the stack with no layer, for an unknown cause. So the zero of these shifts is unsure by about that much, and those from the blank were mostly more negative than the measured ones.", "threshold_shift_of_all_cells_V": {"mean": -0.44, "standard_error": 0.072, "cells": 128, "mean_from_the_stack_with_no_layer": -0.226}, "r2SCAN": {"vacuum_step_hafnia_less_silica_eV": -1.807, "slab_gap_eV": 3.933, "highest_filled_state_shares": {"O": 0.94, "Si": 0.05, "Hf": 0.0, "Sr": 0.01, "Ge": 0.0}, "lowest_empty_state_shares": {"O": 0.56, "Si": 0.01, "Hf": 0.34, "Sr": 0.0, "Ge": 0.09}, "threshold_shift_V": -0.148, "largest_force_left_eV_per_angstrom": 0.119, "dopants": {"Ge": {"effective_coordination_number": 4.36, "oxygen_bond_angstrom": 1.798, "share_of_its_oxygens_on_Si": 0.56, "share_of_its_oxygens_on_Hf": 0.44}, "Sr": {"effective_coordination_number": 4.56, "oxygen_bond_angstrom": 2.51, "share_of_its_oxygens_on_Si": 0.82, "share_of_its_oxygens_on_Hf": 0.45}}, "Si_O_Si_bridges": 39, "oxygens_on_one_Si": 18, "O_O_bonds": 0}, "structure_from_the_learned_potentials": {"cell_angstrom": [10.5, 10.5, 28.0], "elements": "O O O O O Si O Si O O O O Si O Si O Si O Si O O O O Si O Si Si Si O Si O O O Si O Si Si O Si Si O O Si O O Si O Si O O O O O O O Si Si O O O O Si O O O O O O Si O O Si O O O O Hf O Hf Hf Hf Hf O O O O O O O Hf O O O O O O Hf O Hf Hf O O O O O O Hf O O O O Hf O Hf O O O Hf O Hf O O O O Hf O O O O O Hf Hf Hf O O Hf Hf O O Hf O Hf Hf Hf Sr O O O Sr Ge O O O Ge", "tags": "1110100010101001100111111110100100011111110100100011001110100000010000101121112222212122212111212212111121221121212122222211221222121111121121121111111111", "positions_angstrom": [[3.747, 2.209, 9.854], [2.553, 7.473, 9.783], [6.194, 2.056, 11.966], [7.817, 4.798, 8.059], [9.102, 0.696, 13.528], [1.522, 1.25, 6.308], [5.402, 3.393, 7.802], [4.64, 0.647, 6.439], [6.052, 6.953, 12.137], [2.52, 8.545, 5.488], [3.92, 4.998, 9.775], [1.077, 5.396, 6.789], [4.194, 0.752, 9.461], [9.558, 6.74, 8.02], [8.636, 4.002, 6.903], [9.306, 0.974, 8.992], [4.722, 6.56, 12.983], [3.071, 0.876, 6.194], [10.462, 2.067, 8.661], [5.4, 0.657, 18.597], [5.071, 5.176, 13.788], [7.577, 6.638, 9.928], [6.177, 10.162, 13.157], [0.215, 4.211, 10.804], [10.125, 0.089, 11.193], [0.926, 5.55, 15.208], [6.199, 0.406, 11.732], [1.106, 8.886, 6.205], [7.521, 10.48, 10.863], [4.436, 5.568, 5.807], [0.708, 10.421, 5.745], [0.588, 2.858, 9.942], [4.964, 9.688, 5.806], [10.241, 6.297, 6.601], [1.336, 2.779, 5.702], [7.348, 6.221, 11.484], [2.887, 6.052, 10.487], [8.629, 6.67, 12.359], [3.686, 1.009, 15.134], [10.431, 0.059, 12.788], [3.49, 6.342, 11.963], [9.551, 5.022, 10.067], [2.011, 4.146, 6.335], [0.889, 1.363, 13.098], [1.316, 8.785, 7.832], [4.153, 4.334, 8.287], [2.838, 10.233, 14.655], [5.995, 3.208, 6.278], [0.04, 7.7, 5.823], [4.352, 5.691, 7.428], [0.084, 3.718, 12.348], [8.556, 2.368, 10.966], [7.597, 3.036, 6.172], [9.241, 5.176, 5.933], [2.924, 10.187, 9.424], [8.843, 0.805, 10.516], [7.449, 3.075, 11.931], [9.753, 3.099, 7.644], [7.061, 4.596, 11.538], [5.626, 4.54, 5.413], [3.855, 8.33, 7.727], [4.02, 8.399, 6.097], [4.667, 7.1, 5.361], [5.421, 1.825, 5.674], [1.115, 1.322, 7.853], [4.988, 0.069, 10.741], [2.792, 3.655, 7.688], [5.012, 0.698, 8.023], [2.661, 8.774, 8.749], [3.067, 4.83, 5.293], [1.552, 5.147, 10.794], [8.626, 5.834, 8.989], [0.223, 10.434, 16.841], [6.327, 8.551, 16.383], [2.258, 2.126, 22.706], [8.398, 8.436, 14.66], [4.259, 9.57, 18.603], [5.631, 3.356, 18.433], [7.508, 8.523, 22.279], [2.256, 5.937, 21.184], [0.507, 8.524, 22.281], [0.508, 3.273, 22.281], [7.508, 7.05, 20.891], [7.719, 0.67, 16.215], [0.507, 9.775, 20.696], [3.888, 5.159, 16.67], [0.508, 1.802, 20.891], [5.759, 7.378, 22.705], [0.508, 4.525, 20.698], [2.878, 8.38, 15.246], [9.256, 9.817, 22.652], [0.746, 5.263, 16.766], [2.281, 5.781, 19.086], [2.085, 4.661, 14.525], [9.257, 2.126, 22.705], [8.949, 8.319, 18.274], [4.008, 8.523, 22.282], [7.507, 1.8, 20.891], [6.173, 1.87, 17.099], [5.757, 5.937, 21.183], [5.641, 8.362, 19.046], [2.632, 3.287, 18.714], [3.234, 8.674, 17.122], [5.834, 5.816, 19.079], [2.257, 7.376, 22.707], [0.458, 2.571, 17.881], [5.756, 0.688, 21.18], [9.257, 7.376, 22.706], [5.732, 3.226, 15.718], [7.458, 5.835, 17.119], [4.005, 4.523, 20.7], [10.388, 9.578, 18.577], [7.507, 9.774, 20.695], [9.771, 7.502, 13.742], [4.005, 9.773, 20.698], [1.257, 7.199, 14.956], [2.255, 9.818, 22.655], [2.257, 0.688, 21.182], [0.508, 7.051, 20.892], [9.258, 0.688, 21.18], [5.757, 2.127, 22.706], [5.757, 4.569, 22.657], [2.987, 1.805, 16.438], [9.938, 5.621, 14.529], [7.507, 3.272, 22.281], [4.008, 1.801, 20.892], [10.0, 2.688, 15.261], [4.007, 7.049, 20.895], [7.505, 4.524, 20.698], [2.254, 4.568, 22.658], [9.495, 1.537, 16.815], [9.258, 5.937, 21.182], [7.098, 7.65, 17.93], [9.333, 0.614, 18.968], [8.016, 2.863, 17.516], [4.0, 4.067, 15.045], [4.101, 4.756, 18.563], [9.257, 4.566, 22.654], [2.253, 0.372, 18.916], [6.947, 9.786, 14.975], [5.758, 9.818, 22.654], [0.722, 4.573, 18.575], [7.434, 4.489, 18.589], [4.008, 3.272, 22.282], [7.526, 4.841, 14.959], [5.142, 0.524, 15.713], [0.384, 9.081, 13.181], [9.334, 5.242, 19.044], [2.676, 2.633, 11.858], [2.083, 1.83, 17.941], [8.193, 3.173, 13.374], [3.719, 2.217, 14.064], [4.303, 7.645, 14.108], [9.882, 2.453, 13.537]]}, "structure_after_r2SCAN": {"cell_angstrom": [10.5, 10.5, 28.0], "elements": "O O O O O Si O Si O O O O Si O Si O Si O Si O O O O Si O Si Si Si O Si O O O Si O Si Si O Si Si O O Si O O Si O Si O O O O O O O Si Si O O O O Si O O O O O O Si O O Si O O O O Hf O Hf Hf Hf Hf O O O O O O O Hf O O O O O O Hf O Hf Hf O O O O O O Hf O O O O Hf O Hf O O O Hf O Hf O O O O Hf O O O O O Hf Hf Hf O O Hf Hf O O Hf O Hf Hf Hf Sr O O O Sr Ge O O O Ge", "tags": "1110100010101001100111111110100100011111110100100011001110100000010000101121112222212122212111212212111121221121212122222211221222121111121121121111111111", "positions_angstrom": [[3.734, 2.248, 9.811], [2.555, 7.491, 9.789], [6.214, 2.193, 11.955], [7.817, 4.798, 8.059], [9.206, 0.788, 13.61], [1.522, 1.25, 6.308], [5.402, 3.393, 7.802], [4.64, 0.647, 6.439], [6.088, 7.122, 12.049], [2.52, 8.545, 5.488], [3.952, 5.014, 9.775], [1.077, 5.396, 6.789], [4.186, 0.781, 9.459], [9.558, 6.74, 8.02], [8.636, 4.002, 6.903], [9.288, 1.005, 8.999], [4.781, 6.74, 12.933], [3.071, 0.876, 6.194], [10.462, 2.067, 8.661], [5.656, 1.026, 18.593], [5.204, 5.412, 13.781], [7.621, 6.691, 9.922], [6.272, 10.34, 13.186], [0.251, 4.243, 10.777], [10.092, 0.17, 11.221], [1.129, 5.815, 15.178], [6.205, 0.539, 11.742], [1.106, 8.886, 6.205], [7.495, 10.588, 10.847], [4.436, 5.568, 5.807], [0.708, 10.421, 5.745], [0.589, 2.872, 9.938], [4.964, 9.688, 5.806], [10.241, 6.297, 6.601], [1.336, 2.779, 5.702], [7.403, 6.349, 11.492], [2.927, 6.079, 10.48], [8.668, 6.806, 12.39], [3.939, 1.284, 15.128], [10.516, 0.192, 12.782], [3.548, 6.39, 11.946], [9.572, 5.047, 10.06], [2.011, 4.146, 6.335], [0.951, 1.512, 13.031], [1.316, 8.785, 7.832], [4.153, 4.334, 8.287], [3.044, 10.532, 14.662], [5.995, 3.208, 6.278], [0.04, 7.7, 5.823], [4.352, 5.691, 7.428], [0.104, 3.837, 12.338], [8.579, 2.457, 10.992], [7.597, 3.036, 6.172], [9.241, 5.176, 5.933], [2.946, 10.185, 9.421], [8.831, 0.894, 10.526], [7.495, 3.184, 11.971], [9.753, 3.099, 7.644], [7.127, 4.722, 11.62], [5.626, 4.54, 5.413], [3.855, 8.33, 7.727], [4.02, 8.399, 6.097], [4.667, 7.1, 5.361], [5.421, 1.825, 5.674], [1.115, 1.322, 7.853], [4.963, 0.176, 10.796], [2.792, 3.655, 7.688], [5.012, 0.698, 8.023], [2.661, 8.774, 8.749], [3.067, 4.83, 5.293], [1.598, 5.168, 10.769], [8.626, 5.834, 8.989], [0.454, 10.698, 16.849], [6.638, 8.859, 16.29], [2.536, 2.5, 22.679], [8.647, 8.668, 14.593], [4.51, 9.94, 18.561], [5.9, 3.73, 18.388], [7.786, 8.897, 22.252], [2.534, 6.311, 21.156], [0.786, 8.898, 22.254], [0.786, 3.647, 22.254], [7.786, 7.424, 20.864], [7.973, 0.981, 16.228], [0.785, 10.149, 20.67], [4.122, 5.466, 16.642], [0.786, 2.176, 20.864], [6.037, 7.752, 22.678], [0.786, 4.899, 20.671], [3.039, 8.67, 15.222], [9.534, 10.191, 22.625], [0.986, 5.582, 16.748], [2.548, 6.143, 19.058], [2.274, 4.896, 14.511], [9.535, 2.5, 22.678], [9.163, 8.638, 18.26], [4.286, 8.897, 22.255], [7.785, 2.174, 20.864], [6.44, 2.201, 17.084], [6.035, 6.311, 21.156], [5.9, 8.745, 18.972], [2.909, 3.652, 18.698], [3.497, 8.983, 17.077], [6.129, 6.203, 19.031], [2.535, 7.75, 22.68], [0.739, 2.909, 17.841], [6.035, 1.062, 21.153], [9.536, 7.75, 22.679], [5.953, 3.523, 15.695], [7.712, 6.13, 17.045], [4.284, 4.897, 20.673], [10.615, 9.873, 18.581], [7.785, 10.148, 20.668], [9.949, 7.677, 13.665], [4.284, 10.147, 20.671], [1.438, 7.452, 14.912], [2.533, 10.192, 22.628], [2.535, 1.062, 21.154], [0.786, 7.425, 20.865], [9.536, 1.062, 21.153], [6.035, 2.501, 22.679], [6.035, 4.943, 22.63], [3.262, 2.162, 16.409], [10.137, 5.83, 14.508], [7.785, 3.646, 22.254], [4.286, 2.175, 20.865], [10.211, 2.887, 15.229], [4.285, 7.423, 20.868], [7.783, 4.898, 20.671], [2.532, 4.942, 22.631], [9.744, 1.819, 16.848], [9.536, 6.311, 21.155], [7.327, 7.953, 17.867], [9.596, 0.942, 18.956], [8.288, 3.169, 17.541], [4.177, 4.306, 15.058], [4.389, 5.125, 18.535], [9.535, 4.94, 22.627], [2.542, 0.741, 18.892], [7.278, 10.112, 14.915], [6.036, 10.192, 22.627], [1.004, 4.919, 18.557], [7.727, 4.832, 18.549], [4.286, 3.646, 22.255], [7.689, 5.143, 14.862], [5.388, 0.82, 15.725], [0.583, 9.239, 13.12], [9.609, 5.604, 19.016], [2.803, 2.779, 11.862], [2.368, 2.196, 17.923], [8.246, 3.245, 13.417], [3.949, 2.468, 14.03], [4.35, 7.866, 14.008], [9.966, 2.587, 13.54]]}, "run_times": ["melt and quench of 2 cells with the learned potential PET-MAD, 64 runs (154 atoms): 1,842 to 5,367 s each on 4 vCPUs (AMD EPYC, Intel Xeon).", "r²SCAN relaxation, 128 runs (154 atoms): 109 to 813 s each on 16 vCPUs (AMD EPYC, Intel Xeon).", "HSE06 single point, 4 runs (154 atoms): 447 to 645 s each on 16 vCPUs (AMD EPYC)."]}